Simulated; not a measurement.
{"title": "A matched pair for the selective deposition of Ru: Ru(dmbd)(CO)₃, with hexyne as the inhibitor, on Cu(111) and on SiOCH", "precursor": "Ru(dmbd)(CO)₃ [tricarbonyl(2,3-dimethylbutadiene)ruthenium]", "inhibitor": "hexyne [3-hexyne]", "co-reactant": "H₂ [hydrogen]", "series": ["Selective deposition: each precursor, after hexyne [3-hexyne], on two surfaces. The first is bare Cu(111), and the second is methylated amorphous SiO₂ (a model of SiOCH), with 2.8 Si–CH₃ and 1.4 OH per nm²", "Selective deposition: Ru(dmbd)(CO)₃ [tricarbonyl(2,3-dimethylbutadiene)ruthenium], after each inhibitor, on two surfaces. The first is bare Cu(111), and the second is methylated amorphous SiO₂ (a model of SiOCH), with 2.8 Si–CH₃ and 1.4 OH per nm²"], "method": "Plane-wave PAW DFT, on periodic slabs. Learned potentials quenched any glass and proposed the poses and paths, and r²SCAN+rVV10 refined the lowest, so it gives the structures, bond lengths and charges. The other functionals' energies are single points on those structures, with hybrids only where the slab has a gap. A lower pose or path may exist, and only a few sorts of first reaction were searched. On a layer those were up to three sorts at what is left of the surface, and one attack on the inhibitor.", "known_errors": "Such calculations failed our test of whether they predict a measured selectivity. A kinetic rule, which we fixed beforehand, turned their energies into a call of growth on one surface, on the other, or with no selectivity. It was right for 22 of 50 published cases (44%), where always saying “no selectivity” is right for 25. Of the 25 selective cases it got 6 and had 3 backwards, and it called 9 of the other 25 selective. Where all the functionals agreed it was right for 19 of 38. On 24 further cases it got 11, as does that same guess. This tests the slabs, the energies and that rule together, and says nothing of any one energy's accuracy. The simpler comparisons of rates that are given here weren't tested themselves, and neither they nor the methods' agreement should be read as a forecast of whether or where a film grows. Each surface is one small, ideal patch, which is taken to stay as it is. A rate is that of the most reactive site that was found, however scarce, so a face with few such sites can seem as reactive as one with many. Steps, grain boundaries, dirt, later reactions, the precursor's decomposition in the gas and the growth of nuclei are left out, so a ratio of first steps' rates isn't a film's selectivity. This method's transition states missed our check against measurements: r²SCAN+rVV10 put 18 of 19, mostly of small molecules on silicon and metals, lower against the gas than experiments do, and was off by 0.38 eV on average (76% of their mean size, or 3.7 decades in a rate at 250 °C), and rev-vdW-DF2 by 0.30 eV (59%). A second check judged r²SCAN+rVV10's mean errors by pass marks that we fixed beforehand. Its measurements are mostly of small molecules, and its desorptions mostly of weakly bound ones, near 200 K. The 55 free-energy barriers to desorption from metals were 22% off, mostly too high, which passes, but is no better than guessing one value for all (rev-vdW-DF2 was 30% off, mostly too low, and misses). Without Au and Ag r²SCAN+rVV10's error is 32%, which would miss. The 31 on bare oxides and graphite were 18% off, which passes (rev-vdW-DF2 was 29% off, and misses). The 20 prefactors of desorption were 1.5 decades off, mostly too high, which only just passes, but is no better than guessing one value for all. The 16 free-energy barriers to a first reaction on metals were 26% off, mostly too low, which misses (rev-vdW-DF2 was 26% off, mostly too low, and misses). The 14 free-energy barriers to a layer's decomposition on metals were 51% off, mostly too high, which misses, and is no better than guessing one value for all (rev-vdW-DF2 was 50% off, and misses). The worst was four times too high, in a perfect layer that left its fragments no free site, and 3 more layers gave no value. The 10 chances that a precursor reacts at a collision were 4.2 decades off, too high in 8, which misses, and is no better than guessing one value for all (rev-vdW-DF2 was 4.0 decades off, too high in 8, and misses). About half of those references are our estimates from the dose that saturates a face, whereas the calculation is for its best site. The 12 chances that H₂ or CH₄ reacts at a collision with a metal were 1.6 decades off, too high in 12, which passes (rev-vdW-DF2 was 1.0 decades off, too high in 10, and passes). The 43 full layers' densities were 27% off, which misses. On metals the outcome was right for 42 of 43 molecules that react on heating, and 18 of 27 that leave whole, which misses. Another 5 of its slowest cases hadn't ended. No rate was checked for a precursor of Mo, Ru or Hf, on a native oxide, or for any precursor on a layer. The SiOCH slab may not be in its lowest form. ", "definitions": "Energies are electronic ones, in eV, with no zero-point term. A binding energy, a top and a reaction energy count from the surface and the molecule apart, and are negative where they lie lower. A reaction's top is its highest saddle, or what stands in for one, and its products may lie higher still. Its barrier is that top above the whole molecule's bound state, as it's given. No barrier was searched between that state and the gas or a path's start, so the desorption barrier is taken as the binding's size. A reaction's values are those of the site where its path was followed, and its product may lie lower at another. A table of the fastest reaction's rates takes each method's own fastest at each temperature. But on a layer each reaction's way in from the gas was followed too, and gives the top where it's the harder step. A layer's loss counts from the intact layer, with any co-reactant apart. It's that of one of the better-held molecules, so a weaker one may go sooner, and the last ones later. A method that has no value for it is given r²SCAN+rVV10's in the fates. Those and the uptakes are a freshly dosed layer's, before any co-reactant. A star marks what is bound to the surface, and ·H a molecule or ligand that has taken up a hydrogen.", "rates": {"about": "Rates are by transition-state theory, from each named method's energies on r²SCAN+rVV10's structures, with a value for each temperature. The spread is the range of the methods' logarithms. rev-vdW-DF2 and optB88-vdW are close kin, so their agreement shows little. Gases are ideal, with their translation, rigid rotation, symmetry number and spin. Calculated vibrations are r²SCAN+rVV10's harmonic ones, of the whole molecule and of the surface's light atoms that it engages. A small imaginary one counts as real, and any under 50 cm⁻¹ is raised to that. Estimated vibrations come from a rule of ours, which turns a gas's rigid motions into soft vibrations and is fitted to calculated ones, so their prefactors are only typical ones. On 919 calculated states, most of them outside that fit, it misses the free energy's thermal part by 12% on average (about 13-fold in a rate at 280 °C), and by far more with bulky ligands, so it's shifted to match a like calculated state where there is one. For a bulky precursor that is bonded or reacting on an insulator's layer, that shift instead comes from fits of ours to how tightly its structure is held, made on about 4,000 calculated states. With each face left out in turn, they miss those states' thermal part by 5% on average (about threefold in a rate at 250 °C). They're less sure in the most crowded states, and at a top that is no saddle. On a conductor's layer the same fits are used, and are less sure, since they were made on insulators. They're corrected there by half of their mean miss on the clean face, for that precursor or else for others. Every site is taken to cover 0.2 nm², to match the calculated one, to ignore its neighbours and to trap each molecule that strikes it while it's empty. Desorption follows from that by detailed balance. “At once” marks a constant over kT/h, about 10¹³ s⁻¹, where this theory fails and no spread is given. A reaction's rate is how fast an unreacted site is converted for good, if that were its only reaction. A product can fall back until its by-product leaves, or until a further step uses it up, which is assumed to take a second. Only the time that a site spends unreacted is counted, so a rate can exceed that step's. A layer's group that leaves as a molecule counts as lost only once it's in the gas. An H atom that splits off an arriving molecule on a metal is assumed not to return. The rate includes the wait for a molecule, so it can't exceed the collisions, and methods that all reach that limit may still differ on the barrier. Tunnelling, other conformers and a weakly bound molecule's free gliding are left out, so the spread isn't the whole error. These are single steps on an ideal face, and not rates of growth.", "celsius": [150, 250, 350], "pressures_Pa": {"precursor": 10, "inhibitor": 100, "co-reactant": 100}}, "surfaces": {"Cu(111)": {"is": "bare Cu(111)", "work_function_eV": {"r²SCAN+rVV10": 4.93}}, "SiOCH": {"is": "methylated amorphous SiO₂ (a model of SiOCH), with 2.8 Si–CH₃ and 1.4 OH per nm²", "note": "This is one patch of 1.5 nm² of one glass, whose sites differ from each other and from other patches'. It has strained small rings, and hollows about 5 Å deep. Its methyls are all on top, where a real low-k film also has them inside, and often pores.", "slab's_band_edges_from_the_vacuum_eV": {"r²SCAN+rVV10": {"highest_filled": -7.73, "lowest_empty": -1.43}, "HSE06-D3(BJ)": {"highest_filled": -8.57, "lowest_empty": -1.24}}}}, "precursor_on_the_clean_surfaces": {"SiOCH": {"cell": "1.45 nm², 109 atoms before the gas, 1×1 k-points and 540 eV", "whole_molecule": {"shortest_distances_Å": {"its O to the face's H": 2.14}, "bader_charge_of_the_bound_molecule_e": 0.0, "binding_energy_eV": {"r²SCAN+rVV10": -0.69, "rev-vdW-DF2": -0.59, "optB88-vdW": -0.89, "HSE06-D3(BJ)": -0.77, "ωB97M-V": -0.72, "spread": "0.30 eV (43%)"}, "vibrations": "calculated", "desorption": {"log10_rate_constant_per_second": {"r²SCAN+rVV10": [11.8, "at once", "at once"], "rev-vdW-DF2": [12.9, "at once", "at once"], "optB88-vdW": [9.3, 11.1, 12.3], "HSE06-D3(BJ)": [10.8, 12.3, "at once"], "ωB97M-V": [11.3, 12.7, "at once"], "spread": [3.6, null, null]}}}, "fastest_reaction_by_r²SCAN+rVV10_at_250_C": {"equation": "O–H* + Ru(dmbd)(CO)₃ → O–Ru(CO)₃(dmbd·H)*", "doubts": ["Some of these results are doubtful; see the notes after them."], "sort": "addition of the face's O–H to its dmbd ligand and its Ru", "lengths_at_its_top_Å": {"O–H, parting": 1.56, "H–C, forming": 1.22, "Ru–O, forming": 2.97}, "bader_charge_of_the_gas's_atoms_at_its_end_e": 0.7, "barrier_eV": {"r²SCAN+rVV10": 1.22, "rev-vdW-DF2": 1.19, "optB88-vdW": 1.19, "HSE06-D3(BJ)": 1.28, "ωB97M-V": 1.23, "spread": "0.09 eV (7%)"}, "top_eV": {"r²SCAN+rVV10": 0.53, "rev-vdW-DF2": 0.6, "optB88-vdW": 0.3, "HSE06-D3(BJ)": 0.51, "ωB97M-V": 0.5, "spread": "0.30 eV (57%)"}, "reaction_energy_eV": {"r²SCAN+rVV10": -0.7, "rev-vdW-DF2": -0.55, "optB88-vdW": -0.91, "HSE06-D3(BJ)": -0.66, "ωB97M-V": -0.73, "spread": "0.36 eV (51%)"}, "vibrations": "calculated", "log10_prefactor_per_second_at_250_C": 12.1, "notes_on_the_results": {"doubts": ["By r²SCAN+rVV10 at 250 °C its product mostly falls back, so its rate rests on the assumed further step, and would be higher if that is quicker.", "A path with a saddle 0.34 eV lower was passed over, for its poorer product or its other stages."]}}, "log10_rate_of_the_fastest_reaction_per_site_per_second": {"r²SCAN+rVV10": [-9.1, -9.5, -9.6], "rev-vdW-DF2": [-10.1, -10.9, -9.9], "optB88-vdW": [-6.3, -7.4, -7.6], "HSE06-D3(BJ)": [-9.0, -9.9, -9.7], "ωB97M-V": [-8.7, -9.1, -9.5], "spread": [3.8, 3.5, 2.3]}, "other_reactions": [{"equation": "Ru(dmbd)(CO)₃ → Ru(dmbd)(CO)₂* + CO", "r²SCAN+rVV10": {"reaction_energy_with_the_by_product_in_the_gas_eV": 1.06}}]}, "Cu(111)": "It isn't given here."}, "inhibitor_on_the_clean_surfaces": {"Cu(111)": {"cell": "0.88 nm², 64 atoms before the gas, 4×4 k-points and 510 eV", "whole_molecule": {"shortest_distances_Å": {"its C to the face's Cu": 2.06}, "its_most_stretched_bond": "C–C, by 14%", "bader_charge_of_the_bound_molecule_e": -0.64, "binding_energy_eV": {"r²SCAN+rVV10": -1.9, "rev-vdW-DF2": -1.41, "optB88-vdW": -1.36, "spread": "0.54 eV (28%)"}, "vibrations": "calculated", "desorption": {"log10_prefactor_per_second_at_250_C": 18.7, "log10_rate_constant_per_second": {"r²SCAN+rVV10": [-3.5, 0.7, 3.6], "rev-vdW-DF2": [2.3, 5.4, 7.5], "optB88-vdW": [3.0, 6.0, 8.0], "spread": [6.5, 5.3, 4.4]}}}, "fastest_reaction_by_r²SCAN+rVV10_at_250_C": {"equation": "hexyne → C₆H₉* + H*, by C–H scission", "doubts": ["Some of these results are doubtful; see the notes after them."], "sort": "scission of one of its C–H bonds", "lengths_at_its_top_Å": {"C–H, parting": 1.68}, "bader_charge_of_the_gas's_atoms_at_its_end_e": -0.85, "barrier_eV": {"r²SCAN+rVV10": 1.2, "rev-vdW-DF2": 1.21, "optB88-vdW": 1.3, "spread": "0.10 eV (8%)"}, "top_eV": {"r²SCAN+rVV10": -0.71, "rev-vdW-DF2": -0.2, "optB88-vdW": -0.06, "spread": "0.65 eV (92%)"}, "reaction_energy_eV": {"r²SCAN+rVV10": -1.31, "rev-vdW-DF2": -0.74, "optB88-vdW": -0.63, "spread": "0.68 eV (52%)"}, "vibrations": "calculated", "log10_prefactor_per_second_at_250_C": 13.7, "notes_on_the_results": {"doubts": ["By r²SCAN+rVV10 at 250 °C its H could return within a second, so its rate holds only if that H is carried off.", "Its reaction energy is that of a lower form of the product, to which no way was calculated."]}}, "log10_rate_of_the_fastest_reaction_per_site_per_second": {"r²SCAN+rVV10": [1.2, 3.6, 5.0], "rev-vdW-DF2": [1.0, 3.1, 2.9], "optB88-vdW": [0.0, 1.9, 1.7], "spread": [1.2, 1.7, 3.3]}}}, "inhibitor_layers": {"Cu(111)": {"form": "a layer of C₆H₉ from hexyne, held by C–Cu bonds (hexyne → C₆H₉* + ½ H₂)", "molecules_in_the_cell": 4, "molecules_per_nm2": 2.7, "height_Å": 4.5, "bonds_to_the_face": {"C–Cu": {"for_each_molecule": 7.0, "mean_Å": 2.12}}, "share_of_the_face_hidden_from_above": 0.88, "widest_opening_from_above_Å": 2.2, "widest_opening_with_one_missing_Å": 3.4, "energy_of_adding_the_first_eV": {"r²SCAN+rVV10": -0.95, "rev-vdW-DF2": -0.55, "optB88-vdW": -0.5, "spread": "0.45 eV (47%)"}}, "SiOCH": {"no_layer": "No layer was built, since by r²SCAN+rVV10 the whole molecule leaves within a second even at 100 °C, and no reaction that was found would leave a lasting product within an hour at 1 kPa and up to 400 °C."}}, "precursor_on_a_full_layer": {"Cu(111)": {"note": "These take the layer as given, though r²SCAN+rVV10 doesn't show it to stay at 150 °C.", "cell": "1.48 nm², with 168 atoms in the slab and its layer, 2×2 k-points and a cutoff of 540 eV", "not_searched": ["No attack on the inhibitor was searched, since none of the usual sorts suits it and this precursor.", "The products of scission of its Ru–dmbd bond didn't keep their bonds as DFT relaxed them."], "whole_molecule": {"shortest_distances_Å": {"its H to an inhibitor's H": 2.19}, "height_of_its_Ru_above_the_undisturbed_layer's_highest_heavy_atom_Å": 2.4, "bader_charge_of_the_bound_molecule_e": -0.02, "binding_energy_eV": {"r²SCAN+rVV10": -0.63, "rev-vdW-DF2": -0.52, "optB88-vdW": -0.77, "spread": "0.25 eV (40%)"}, "vibrations": "estimated", "desorption": {"log10_rate_constant_per_second": {"r²SCAN+rVV10": [12.2, "at once", "at once"], "rev-vdW-DF2": ["at once", "at once", "at once"], "optB88-vdW": [10.6, 12.1, "at once"]}}}, "fastest_reaction_by_r²SCAN+rVV10_at_250_C": {"equation": "Ru(dmbd)(CO)₃ → Ru(dmbd)(CO)₂* + CO*", "doubts": ["Some of these results are doubtful; see the notes after them."], "sort": "scission of its Ru–CO bond", "lengths_at_its_top_Å": {"Ru–C, parting": 3.09}, "barrier_eV": {"r²SCAN+rVV10": 1.86, "rev-vdW-DF2": 1.88, "optB88-vdW": 1.76, "spread": "0.12 eV (6%)"}, "top_eV": {"r²SCAN+rVV10": 1.23, "rev-vdW-DF2": 1.35, "optB88-vdW": 0.99, "spread": "0.36 eV (29%)"}, "reaction_energy_eV": {"r²SCAN+rVV10": 0.18, "rev-vdW-DF2": 0.42, "optB88-vdW": 0.14, "spread": "0.28 eV (156%)"}, "vibrations": "estimated", "log10_prefactor_per_second_at_250_C": 13.4, "notes_on_the_results": {"doubts": ["By r²SCAN+rVV10 at 250 °C its product mostly falls back, so its rate rests on the assumed further step, and would be higher if that is quicker."]}}}}, "precursor_on_a_layer_with_one_molecule_missing": {"Cu(111)": {"note": "These take the layer as given, though r²SCAN+rVV10 doesn't show it to stay at 150 °C.", "cell": "1.48 nm², with 153 atoms in the slab and its layer, 2×2 k-points and a cutoff of 540 eV", "not_searched": ["No attack on the inhibitor was searched, since none of the usual sorts suits it and this precursor."], "whole_molecule": {"shortest_distances_Å": {"its H to the face's Cu": 2.69}, "height_of_its_Ru_above_the_undisturbed_layer's_highest_heavy_atom_Å": 1.5, "bader_charge_of_the_bound_molecule_e": -0.05, "binding_energy_eV": {"r²SCAN+rVV10": -0.88, "rev-vdW-DF2": -0.73, "optB88-vdW": -1.02, "spread": "0.29 eV (33%)"}, "vibrations": "estimated", "desorption": {"log10_prefactor_per_second_at_250_C": 18.4, "log10_rate_constant_per_second": {"r²SCAN+rVV10": [9.3, 11.0, 12.2], "rev-vdW-DF2": [11.1, 12.5, "at once"], "optB88-vdW": [7.6, 9.7, 11.1], "spread": [3.5, 2.8, null]}}}, "fastest_reaction_by_r²SCAN+rVV10_at_250_C": {"equation": "Ru(dmbd)(CO)₃ → Ru(CO)₃* + dmbd*", "doubts": ["Some of these results are doubtful; see the notes after them."], "sort": "scission of its Ru–dmbd bond", "lengths_at_its_top_Å": {"Ru–C, parting": 2.22}, "barrier_eV": {"r²SCAN+rVV10": 1.14, "rev-vdW-DF2": 1.39, "optB88-vdW": 1.39, "spread": "0.25 eV (22%)"}, "top_eV": {"r²SCAN+rVV10": 0.26, "rev-vdW-DF2": 0.66, "optB88-vdW": 0.37, "spread": "0.40 eV (154%)"}, "reaction_energy_eV": {"r²SCAN+rVV10": -0.95, "rev-vdW-DF2": -0.64, "optB88-vdW": -1.01, "spread": "0.37 eV (39%)"}, "vibrations": "estimated", "log10_prefactor_per_second_at_250_C": 12.3, "notes_on_the_results": {"doubts": ["Its saddle wasn't followed down to the reactants and the products.", "The search moved inhibitors by up to 2.4 Å across the face, and the energies include that. No barrier to those moves was calculated, so the layer may block more than this shows."]}}, "log10_rate_of_the_fastest_reaction_per_site_per_second": {"r²SCAN+rVV10": [-5.0], "rev-vdW-DF2": [-10.3, -8.8, -8.2], "optB88-vdW": [-6.9, -6.1]}}}, "comparison": {"about": "These are calculated steps on ideal slabs, and no forecast of whether or where a film grows, even where the methods agree. A rule that we built on such steps called 22 of 50 published cases of selective deposition rightly (44%), where always saying “no selectivity” gets 25. What follows comes from the same states as the rates above. The precursor's uptake is how often an empty site gains it for at least a second. Where the bound molecule stays that long, every collision is assumed to count, less any that a calculated saddle before that state turns back. Otherwise it's the collisions times the chance of its likeliest reaction that leaves its central atom there. It has a range where a product can fall back or carry that atom off, or where the whole molecule, if it ignored its neighbours, would fill most sites but leaves within a second, as the further step that uses that state up takes a second or no time. Where r²SCAN+rVV10 has a by-product leave within that second, its calculated exit is the further step, and gives no range. By our own criterion the inhibitor stays where a lone molecule takes the layer's form within 100 s at 100 Pa, and then can't return to the gas within a second. A form that loses an H to a metal, or an acidic one to a bare metallic nitride's N or a metal's adsorbed O (whose hop to the metal is assumed), stays instead unless it's over 0.2 eV uphill in free energy, with that H adsorbed or gone as H₂ at 0.1 Pa, and always where we lack the H's energy. The layer is then taken to be complete, unless heat removes one of its molecules, or takes one over the top of a scission on a metal (other than a β hydrogen's), within a second, which may only thin it, and the precursor then has no rate. Nor has it where a form that wouldn't last crosses such a top, or loses one of two fragments other than H, sooner than it returns to the gas. Otherwise, where no form stays the surface is taken to be clean, though a few molecules may still break there, and where only another form does, whose layer wasn't calculated, the precursor has no rate. A layer is full by our own cut-off on what a further molecule gains, and a missing molecule's site is as it was before the inhibitor came. Further bonds, cross-links and reactions of a molecule's leftover ligands are left out, and only a few sorts of loss were searched. A form that has given off a by-product is assumed not to return, though on a hydroxylated oxide it might, by taking a neighbouring OH's proton.", "the_inhibitor's_fate": {"Cu(111)": {"note": "These leave out its decomposition, which has no calculated rate.", "r²SCAN+rVV10": ["stays in another form", "stays unless it decomposes", "stays unless it decomposes"], "rev-vdW-DF2": ["stays but may not fill its layer", "stays but may not fill its layer", "stays only if its by-product can't return"], "optB88-vdW": ["stays but may not fill its layer", "stays only if its by-product can't return", "stays only if its by-product can't return"]}, "SiOCH": {"r²SCAN+rVV10": ["reacts too slowly to stay", "reacts too slowly to stay", "reacts too slowly to stay"], "rev-vdW-DF2": ["reacts too slowly to stay", "reacts too slowly to stay", "reacts too slowly to stay"], "optB88-vdW": ["reacts too slowly to stay", "reacts too slowly to stay", "reacts too slowly to stay"], "HSE06-D3(BJ)": ["reacts too slowly to stay", "reacts too slowly to stay", "reacts too slowly to stay"], "ωB97M-V": ["reacts too slowly to stay", "reacts too slowly to stay", "reacts too slowly to stay"]}}, "at_250_C": {"the inhibitor": "By r²SCAN+rVV10, on Cu(111) the inhibitor stays unless it decomposes, and on SiOCH it reacts too slowly to stay. On Cu(111) the layer's form lasts only if the H that it loses is carried off. On Cu(111) no rate is given for the layer's loss by heat or H₂."}}}